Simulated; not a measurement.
{"formula": "FeCuZn3", "space_group": "P2_1/m", "property": "magnetic ground state among collinear orders", "method": {"name": "r²SCAN", "program": "dft", "known_error": "On metals of V to Ni other than oxides and halides in our tests, it told rightly whether a magnet has a net moment or is an antiferromagnet in 82 of 96, made strong magnets' net moments 14% too large on average, and gave moments to 13 of 22 that have no magnetic order. Its competing phases and elements may have used any of our builds. Put on one zero, their energies agreed within 0.13 meV per atom in nine of ten, but about one magnetic run in fifty ended in another state."}, "notes": ["The moments are spins alone, and a site's is that within a sphere whose radius is about 0.4 of its atom's shortest bond.", "A label such as Zn2 counts that element's sites, in the structure's order.", "r²SCAN puts the magnetic metals Cr, Fe and Co too low in energy beside many of their compounds, so one that has been made can seem unstable, most of all where that element is among its competing phases.", "Plain r²SCAN's moments in the antiferromagnetic metals that we tested were about right where the measured ones are large, but 1 to 2 μB too high where those are about 2 μB or less. Plain r²SCAN also gives moments, small or large, to many metals that have no magnetic order."], "caution": "Some of these results are doubtful; see the notes after them.", "structure": {"cell": {"a": 4.656, "b": 4.205, "c": 6.948, "beta": 109.1}, "sites": [["Fe", "2e", 0.034, 0.25, 0.4121], ["Cu", "2e", 0.4358, 0.25, 0.2022], ["Zn", "2e", 0.2424, 0.25, 0.7997], ["Zn", "2e", 0.6379, 0.25, 0.5999], ["Zn", "2e", 0.8405, 0.25, 0.0093]], "relaxed_in": "r²SCAN", "starting_structure": "a calculated one from the Alexandria database"}, "values": {"magnetic_order": "antiferromagnetic", "kind_of_order_is_decided_in_this_method": true, "net_moment_μB_per_formula_unit": 0.0, "site_moments_μB": {"Fe": [2.79, -2.79], "Zn2": [0.03, -0.03]}, "list_of_orders": [{"order": "the ground state's order (spins opposed in none of the Fe–Fe pairs at 2.50 Å, all at 4.64 Å, none at 6.00 Å and none at 6.96 Å)", "energy_meV_per_magnetic_atom": -72}, {"order": "spins opposed in none of the Fe–Fe pairs at 2.50 Å, all at 4.64 Å, all at 6.00 Å and all at 6.96 Å", "energy_meV_per_magnetic_atom": -52}, {"order": "spins opposed in none of the Fe–Fe pairs at 2.50 Å, none at 4.64 Å, all at 6.00 Å and all at 6.96 Å", "energy_meV_per_magnetic_atom": -14.8}, {"order": "parallel spins", "energy_meV_per_magnetic_atom": 0}, {"order": "spins opposed in all of the Fe–Fe pairs at 2.50 Å, none at 4.64 Å, none at 6.00 Å and all at 6.96 Å", "energy_meV_per_magnetic_atom": 244}]}, "ground_state": {"method": "r²SCAN", "program": "dft", "energy_above_hull_meV_per_atom": 68}, "notes_on_the_results": {"notes": ["By their coarse meshes of k-points, the list's energies can be several meV off.", "Spins are parallel out to 4.21 Å, and opposed in all of the Fe–Fe pairs at 4.61 Å and in all at 4.66 Å. The spins form alternating (100) layers, 4.4 Å apart.", "This is the lowest state found from 13 collinear starts. The list's distances and energies, per Fe, are from rougher runs with fewer k-points, on the structure relaxed from parallel spins. With the two compared states relaxed and with the full k-points, this state lies 69 meV per Fe below parallel spins. The list leaves out further states, from +88 up."]}}